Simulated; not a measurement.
{"step": "Ru(C6H6)(chd)* → Ru(chd)* + C6H6*", "covered_by": "H*, 16 in the cell, or 10.1 a nm²", "abbreviations": {"chd": "1,3-cyclohexadiene, C6H8", "C6H6": "benzene, C6H6"}, "face": "Ru(0001)", "about": "Part of a network of reactions for the thermal atomic layer deposition of Ru on itself. The slab was cut from the crystal at rev-vdW-DF2's lattice (a = 2.711, c = 4.276 Å), and is 6.4 Å thick, with its lowest 50% of atoms held. In rev-vdW-DF2's tests of this slab with Cl, CO and an adatom, a finer k-mesh than the energies' moved an energy of adsorption by up to 0.01 eV (0.5%), a wider cell (where the site was the same) by 0.01 eV (0.6%), and more held layers by 0.07 eV (3.3%), where the percentages are of those energies' mean size.", "method": "Plane-wave PAW DFT in our DFT code. rev-vdW-DF2 made the structures and vibrations, from starts that learned potentials proposed, and r²SCAN+rVV10, optB88-vdW and RPBE are single points on those structures. optB88-vdW is close kin to rev-vdW-DF2, so their agreement shows little. RPBE has no dispersion, so it binds large fragments too weakly, to the slab and to each other. A star marks what is adsorbed. Energies are electronic, with no zero-point energy unless they say so. PET-MAD ran with D3 dispersion. The slab is Ru100, with its lowest 50 atoms held, in a cell of 1.59 nm² by 27.5 Å, with a dipole correction. Its k-mesh is 2×2 shifted for structures and 3×3 shifted for energies, which are extrapolated from a Gaussian smearing of 0.2 eV. Each energy had a search for lower electronic states. rev-vdW-DF2's also tested for a magnet, and the other methods have spin only where it found one. In a bond or a structure the slab's atoms are marked (s) and the layer's (l), and z is from the slab's highest atom under the layer alone. Atoms count as bonded within 1.22 times the sum of their covalent radii plus 0.1 Å, and hollows of different stacking aren't told apart. Wavenumbers are with the slab held still, so by the reduced mass the stretch of a bond to one of its atoms is too low, by up to about half where that atom is much the lighter. The layer is held still too, so the stretch of a heavy atom's bond to one of its light atoms can be several times too low. The layer's copies are spectators, and whatever the equation names is added to them. Every structure has that same count, which stay whole on the slab but are arranged anew, and its energy is taken against the layer alone, as its own search arranged it, which needn't be the lowest way. What is added can squeeze the spectators into the rest of a small cell, which can cost more than on a wide face at this coverage. Only a metal atom that is added, bare or in a complex, may bond to spectators, and not if one of its ligands is their like. Any other bond to one counts as another species, and so as another step. Whether such a layer would form, or last at a process's temperature, isn't tested here. Each reactant and product is at its lowest found, in a cell of its own with the whole layer. But Ru(C6H6)(chd)* was sought by landing the free molecule, so a lower form may lie behind a barrier. A path may pass through such a form, and the values still count from the given one.", "the_layer_alone_in_rev-vdW-DF2": {"copies_by_their_bonds": {"H to 3 Ru": 16}}, "search": "The learned potential PET-MAD began 32 scans, tried tops in 80 further arrangements of the spectators, and refined the lowest. DFT tried 4 of its lowest paths, and a lower one may exist. Moves between sites, of the spectators too, are taken to be faster than the step.", "known_errors": ["Against 15 barriers of small molecules on Ru, Rh, Ir and NiAl, derived from measurements (three are those of functionals that match molecular beams, one of them RPBE), the mean absolute error was 0.41 eV (46% of the mean size) in rev-vdW-DF2, 0.50 (55%) in r²SCAN+rVV10, 0.35 (39%) in optB88-vdW and 0.16 (18%) in RPBE. On average rev-vdW-DF2 put the 7 from the gas 0.56 eV (77%) too low, the 5 splittings on the surface 0.29 eV (31%) too low and the 3 recombinations 0.28 eV (22%) too high. In rev-vdW-DF2, 29 differences between them of over 0.2 eV (0.87 on average) were 58% off, and 86% had the right sign. So rev-vdW-DF2 missed our pass mark (0.2 eV and 25%, with differences under 50% off and 85% right in sign). RPBE met it. Trends between faces are barely tested. No measured case had a halogen, a precursor or a large ligand, or was on Mo or a silicide.", "In all 26 whole reactions that were checked against tabulated enthalpies (of metal halides, carbonyls and RuO₄), all four methods put the way from the gaseous precursor to the film too far uphill, by a mean 1.6 to 1.9 eV a molecule (47% to 57% of the mean size). Their spread doesn't show this error, and how it's shared among the steps is unknown.", "That check is of clean faces. Among spectators only two values were checked, water's binding among O on Ru and CO's barrier to burning among O on Rh (with 0.44 of a layer, against the measured 0.5), and the mean absolute error was 0.18 eV (20% of the mean size) in rev-vdW-DF2, 0.33 (37%) in r²SCAN+rVV10, 0.18 (21%) in optB88-vdW and 0.27 (30%) in RPBE. These are too few for a pass.", "A lower arrangement may exist. A fragment that is no step's reactant has seldom had such a start.", "It found one for 1 of the 2 that had none.", "In 14 random cases with no spin in the narrower cells, VASP's r²SCAN+rVV10 gave the saddles' heights over their two ends within 0.008 eV of this program's on average (1.0% of their mean size), and 0.04 eV at worst."], "outcome": "On the lowest proposed path DFT couldn't converge this step's saddle, so the barrier is only an estimate, which may be too high or too low. The top is no stationary point: DFT relaxed it with its reacting coordinates held where PET-MAD's path was highest, and with springs on any other bond within the adsorbate that was about to part. ", "in_rev-vdW-DF2": {"apart": {"Ru(C6H6)(chd)*": "C to 1 Ru (×6)"}, "at_the_top": {"bonds_to_the_slab_Å": {"C16–Ru(s)": [2.26], "C18–Ru(s)": [2.24], "C20–Ru(s)": [2.2], "C22–Ru(s)": [2.18], "C24–Ru(s)": [2.3], "C26–Ru(s)": [2.23]}, "own_bonds_Å": {"Ru1–C2": 2.09, "Ru1–C4": 2.11, "C2–C4": 1.44, "Ru1–C6": 2.18, "C4–C6": 1.42, "C6–C8": 1.51, "C8–C11": 1.54, "Ru1–C14": 2.15, "C2–C14": 1.43, "C11–C14": 1.51, "C16–C18": 1.46, "Ru1–C20": 2.36, "C18–C20": 1.44, "Ru1–C22": 2.14, "C20–C22": 1.47, "Ru1–H23": 1.8, "C22–H23": 1.19, "C22–C24": 1.43, "C16–C26": 1.43, "C24–C26": 1.46}, "bader_charge_e": -0.23, "bader_charges_e": {"Ru1": 0.46, "C2": -0.11, "C4": -0.11, "C6": -0.09, "C8": 0.05, "C11": 0.05, "C14": -0.07, "C16": -0.11, "C18": -0.09, "C20": -0.2, "C22": -0.25, "C24": -0.1, "C26": -0.1}, "work_function_eV": {"the_layer_alone": 5.28, "with_it": 4.21}, "wavenumbers_cm-1": "26 30 58 70 80 89 106 140 148 164 237 294 314 358 374 383 433 459 464 510 538 561 570 581 592 695 700 764 776 801 805 819 833 838 851 852 854 879 908 923 951 973 976 992 996 1046 1103 1109 1123 1124 1162 1216 1227 1259 1298 1318 1319 1322 1365 1382 1384 1406 1406 1409 1435 1448 1470 2096 2564 2892 2903 2936 2966 3029 3040 3053 3057 3065 3065 3071 3078", "to_the_nearest_spectators_Å": ["H12–H(l) 2.26", "H12–H(l) 2.39", "H23–H(l) 2.75"]}}, "notes": ["The clean face's top is no saddle.", "In RPBE the reactant lies above the free molecule at this structure, so barriers and rates from that state mean little there."], "doubts": ["The barrier to getting through the layer from the gas has no estimate here, and may be what limits this step."], "run_times": ["a search for a fragment's layers with the learned potential PET-MAD (138 atoms): 2,236 s on 16 vCPUs (AMD EPYC).", "anneals by molecular dynamics, and relaxations with a learned potential, and not DFT (116 atoms): 110 s on one shared H100.", "relaxations with a learned potential, and not DFT (116 atoms): 1 s on one shared H100.", "rev-vdW-DF2 relaxation of a slab in our DFT code, 5 runs (116 atoms): 65 to 98 s each on 16 vCPUs (AMD EPYC).", "rev-vdW-DF2 single point on a slab in our DFT code, with a search for lower electronic states, 3 runs (116 atoms): 39 to 868 s each on 16 vCPUs (AMD EPYC).", "a search for a fragment's poses with the learned potential PET-MAD (127 atoms): 364 s on 16 vCPUs (AMD EPYC).", "a search for a step's saddles with the learned potential PET-MAD, 2 runs (127 to 143 atoms): 4,840 to 5,290 s each on 16 vCPUs (AMD EPYC).", "a search for a fragment's poses among spectators with the learned potential PET-MAD (143 atoms): 292 s on 16 vCPUs (AMD EPYC).", "rev-vdW-DF2 search for a saddle and its ends in our DFT code, with the learned potential PET-MAD choosing the steps (143 atoms): 10,135 s on 16 vCPUs (AMD EPYC).", "r²SCAN+rVV10 single point on a slab in our DFT code, with a search for lower electronic states, 2 runs (116 to 143 atoms): 326 to 663 s each on 16 vCPUs (AMD EPYC).", "optB88-vdW single point on a slab in our DFT code, with a search for lower electronic states, 2 runs (116 to 143 atoms): 128 to 270 s each on 16 vCPUs (AMD EPYC).", "RPBE single point on a slab in our DFT code, with a search for lower electronic states, 2 runs (116 to 143 atoms): 71 to 203 s each on 16 vCPUs (AMD EPYC).", "a run of our DFT code that needed more memory (143 atoms): 698 s on 16 vCPUs (AMD EPYC).", "rev-vdW-DF2 single point on a slab in our DFT code, with a search for lower electronic states (143 atoms): 733 s on 32 vCPUs (AMD EPYC).", "rev-vdW-DF2 force constants of an adsorbate by finite differences in our DFT code, 5 runs (143 atoms): 1,610 to 2,149 s each on 16 vCPUs (AMD EPYC)."]}